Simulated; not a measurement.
{"formula": "Nb6CS2", "space_group": "P2_1/c", "property": "optical response and colour of a metal", "method": {"name": "r²SCAN", "program": "dft", "known_error": "In our tests on 21 metals, its reflectance near 633 nm missed the measured one by 4 percentage points in the median, but by 19 to 28 in copper, TiN and AuAl₂, and in an earlier test by 38 in VN."}, "notes": ["The spectrum is that of independent particles, without local fields or spin–orbit coupling. The free electrons' damping isn't calculated, but taken as 0.1 eV. The transitions between bands are smeared by 0.1 eV, and their lifetimes, which would smooth peaks and dips, are left out.", "A reflectance is a flat surface's at normal incidence, and the colour is that of its mirror reflection in daylight. They and ε are means over polarisations. The film is free-standing and has that mean ε, and the sunlight is AM1.5G. The sphere is far smaller than the wavelength, and a value for a range is a mean over photon energy.", "The lowest plasmon is taken as the first energy at which ε₁ rises through zero with an ε₂ under 2, or under 5 if that zero is sharp. The strongest peak of energy loss can lie far higher. Over 8 eV ε₁ often grazes zero, so the plasmon can be many eV wide, and another zero could have counted. Its energy hasn't been tested against measurement."], "structure": {"cell": {"a": 5.585, "b": 6.059, "c": 9.627, "beta": 122.1}, "sites": [["Nb", "4e", 0.0838, 0.034, 0.2495], ["Nb", "4e", 0.2274, 0.685, 0.0707], ["Nb", "4e", 0.3903, 0.1863, 0.0576], ["C", "2a", 0, 0, 0], ["S", "4e", 0.3274, 0.1203, 0.7643]], "relaxed_in": "r²SCAN", "starting_structure": "a calculated one from the Alexandria database"}, "values": {"unscreened_plasma_energy_of_free_electrons_eV": 2.52, "least_unscreened_plasma_energy_over_polarisations_eV": 2.24, "polarisation_of_plasmon_and_onset": "in the direction in which the crystal conducts best", "lowest_plasmon_eV": 21.9, "interband_onset_eV": null, "reflectance_percent": {"450 nm": 54, "550 nm": 56, "633 nm": 58, "650 nm": 59}, "permittivity_at_633_nm": {"ε1": -0.36, "ε2": 25}, "interband_ε2": {"0.5 eV": 105, "0.75 eV": 73, "1 eV": 51, "1.25 eV": 41, "1.5 eV": 33, "2 eV": 25, "3 eV": 19, "5 eV": 10}, "plasmonic_quality_−ε1/ε2_at_633_nm": 0.01, "colour_CIELAB": {"L*": 80, "a*": 1, "b*": 2, "C*": 2}, "sunlight_absorbed_by_an_opaque_piece_percent": 39, "daylight_through_a_10_nm_film_percent": 18, "width_of_hyperbolic_range_eV": 0.0, "absorption_of_a_small_sphere_in_water_um2_per_um3": {"400 to 700 nm": 12, "700 to 1350 nm": 3.9}, "mean_interband_ε2_from_800_to_2500_nm": 57}, "ground_state": {"method": "r²SCAN", "program": "dft", "energy_above_hull_meV_per_atom": 111, "magnetic_order": "none"}, "notes_on_the_results": {"notes": ["The free electrons' plasma energy is 2.52 eV (2.8 along b, 2.5 at 11° from c and 2.2 at 21° from a). The plasmon is given for light polarised in the direction in which the crystal conducts best. With the transitions between bands, the lowest plasmon lies at 21.90 eV, where that polarisation's ε₁ rises through zero and ε₂, with the free electrons' part, is 0.38.", "For light polarised in the direction in which the crystal conducts best, the ε₂ of the transitions between bands is already over 1 at 0.3 eV, the lowest energy that is looked at, so no onset is given. A clear window, in which it stays under 1 just above the plasmon, is looked for only where the plasmon lies under 5 eV.", "At 633 nm, by axis, ε is −1.6 + 24i nearly perpendicular to the ab plane, −1.0 + 26i along b and 1.6 + 26i at 6° from a.", "The absorption of a small sphere of it in water has no strong, clear peak between 0.5 and 5 eV, but rises to 49 μm² per μm³ by 5 eV. The sphere's plasmon needs ε₁ near −3.5 and a small ε₂.", "From 1.50 eV to 2.70 eV, ε₁ is negative for one polarisation and positive for another, and that is the widest of several such stretches. But to count as hyperbolic it has to be larger in size than ε₂ in both, and no such range is 0.05 eV wide. Within that stretch it comes nearest at 1.74 eV, where ε is −3.4 + 29i nearly perpendicular to the ab plane and 3.5 + 29i at 6° from a."]}, "run_times": {"this_property": ["r²SCAN single point with independent-particle optics (18 atoms, 240 k-points, 120-point k-mesh for the optics, 240 bands, k·p interpolation between the k-points): 1.7 min on 16 vCPUs (Intel Xeon)."]}}